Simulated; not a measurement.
{"formula": "La2NiCu3Sn4", "space_group": "P-4m2", "property": "plasma frequency and Fermi velocity", "method": {"name": "r²SCAN", "program": "The DFT code and BoltzTraP2 26.3.1", "known_error": "In our tests on 28 metals, its plasma frequencies missed the measured ones by 13% in the median and were mostly too high, most of all in the magnets Fe and FeSn, at 1.7 and 2.6 times the measured."}, "notes": ["BoltzTraP2 interpolated the bands from 1560 irreducible k-points. The sums over the Fermi surface are at 300 K, without spin–orbit coupling. The plasma frequency is Drude's, unscreened. All electrons are taken to have one mean free path λ, which isn't calculated. Correlations that make electrons heavier are left out."], "values": {"plasma_frequency_eV": 4.12, "rms_fermi_velocity_1e5_m_per_s": 5.39, "resistivity_times_mean_free_path_1e-16_ohm_m2": 16.5, "lowest_plasma_frequency_eV": 3.11, "highest_plasma_frequency_eV": 4.54, "resistivity_times_mean_free_path_along_best_axis_1e-16_ohm_m2": 13.7, "resistivity_times_mean_free_path_along_worst_axis_1e-16_ohm_m2": 27.4}, "structure": {"cell": {"a": 4.496, "c": 10.498}, "sites": [["La", "2g", 0, 0.5, 0.2368], ["Ni", "1a", 0, 0, 0], ["Cu", "1b", 0.5, 0.5, 0], ["Cu", "2g", 0, 0.5, 0.6354], ["Sn", "1c", 0.5, 0.5, 0.5], ["Sn", "1d", 0, 0, 0.5], ["Sn", "2g", 0, 0.5, 0.8795]], "relaxed_in": "r²SCAN", "starting_structure": "a calculated one from the Alexandria database"}, "ground_state": {"method": "r²SCAN", "program": "dft", "energy_above_hull_meV_per_atom": 27, "magnetic_order": "none"}, "notes_on_the_results": {"notes": ["The plasma frequency is 4.54 eV in the ab plane and 3.11 along c, with a root mean square of 4.12. On their own k-mesh, these sums have 0.47 states per eV and atom at the Fermi level.", "The resistivity times λ is 13.7 × 10⁻¹⁶ Ω m² in the ab plane and 27.4 along c, with a harmonic mean of 16.5."]}, "run_times": {"this_property": ["r²SCAN single point with band energies (10 atoms, 216 k-points, bands at 50 k-points): 30 s on 4 vCPUs (AMD EPYC).", "r²SCAN single point with band energies, 9 runs (10 atoms, 216 k-points): from 14 s (bands at 105 k-points) to 95 s (bands at 320 k-points) on 16 vCPUs, summing to 6.2 min.", "BoltzTraP2, band interpolation and Boltzmann transport, 5 runs (10 atoms, 5 bands): from 3 s (50 irreducible k-points) to 18 s (1,560 irreducible k-points) on 4 vCPUs (AMD EPYC), summing to 35 s.", "Together these used 1.7 vCPU-hours."]}}